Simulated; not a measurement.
{"formula": "La3Mo4O16F", "space_group": "P-1", "property": "effective masses", "method": {"name": "r²SCAN without spin–orbit coupling or phonons, as the bare bands' conductivity masses, averaged over each edge's carriers at 300 K", "program": "The DFT code and BoltzTraP2 26.3.1"}, "notes": ["A carrier's mass is the harmonic mean over directions.", "The distance to the next band is the least at one k-point, among the states within 0.1 eV of the edge.", "A density-of-states mass gives the effective density of states at 300 K, and can lie under the conductivity mass where a band isn't parabolic.", "Values are capped at 50 mₑ. A heavier mass is only rough, and the interpolation's noise can make it far too light.", "Coordinates of k are in the reciprocal axes of the conventional cell.", "The remaining notes are on the crystal's structure and ground state.", "In a wide-gap oxide of Ti, V, Nb, Ta, Mo or W, the gap in r²SCAN is typically 0 to 15% below the measured edge of absorption, by our tests."], "caution": "Some of these results are doubtful; see the notes after them.", "structure": {"cell": {"a": 7.255, "b": 7.461, "c": 14.74, "alpha": 102.36, "beta": 101.33, "gamma": 100.24}, "sites": [["La", "2i", 0.1085, 0.1643, 0.2389], ["La", "2i", 0.2162, 0.7206, 0.3774], ["La", "2i", 0.2797, 0.6555, 0.1052], ["Mo", "2i", 0.1603, 0.4255, 0.8309], ["Mo", "2i", 0.2286, 0.2598, 0.4883], ["Mo", "2i", 0.3089, 0.0918, 0.015], ["Mo", "2i", 0.4003, 0.9246, 0.6715], ["O", "2i", 0.0291, 0.7859, 0.2139], ["O", "2i", 0.0697, 0.2275, 0.5616], ["O", "2i", 0.0915, 0.5448, 0.9321], ["O", "2i", 0.1249, 0.543, 0.7412], ["O", "2i", 0.1429, 0.9613, 0.9081], ["O", "2i", 0.164, 0.4168, 0.4186], ["O", "2i", 0.191, 0.9176, 0.7151], ["O", "2i", 0.2086, 0.0572, 0.3921], ["O", "2i", 0.24, 0.3051, 0.0436], ["O", "2i", 0.2631, 0.9957, 0.1141], ["O", "2i", 0.3346, 0.8928, 0.5466], ["O", "2i", 0.3951, 0.388, 0.8611], ["O", "2i", 0.4349, 0.8498, 0.2765], ["O", "2i", 0.4505, 0.8272, 0.0001], ["O", "2i", 0.4635, 0.3375, 0.5595], ["O", "2i", 0.4752, 0.2444, 0.3], ["F", "2i", 0.2317, 0.4854, 0.2309]], "relaxed_in": "r²SCAN", "starting_structure": "a calculated one from the Materials Project"}, "values": {"electron_mass_mₑ": 9.2, "electron_masses_by_direction_mₑ": {"at 20° from [110]": 4.3, "at 19° from [1−10]": 12, "at 2° from the normal to the ab plane": "over 50"}, "electron_density_of_states_mass_mₑ": 5.7, "effective_density_of_conduction_states_at_300_K_per_cm3": 3.4e+20, "conduction_bottom_at": "zone-boundary point k = (0.5, −0.5, 0.5)", "distance_to_the_next_conduction_band_eV": 0.03, "hole_mass_mₑ": 12, "hole_masses_by_direction_mₑ": {"at 4° from a": 5.8, "at 10° from b": 16, "at 5° from the normal to the ab plane": 40}, "hole_density_of_states_mass_mₑ": 8.9, "effective_density_of_valence_states_at_300_K_per_cm3": 6.6e+20, "valence_top_at": "zone-boundary point k = (0.5, −0.5, 0)", "distance_to_the_next_valence_band_eV": 0.0}, "ground_state": {"method": "r²SCAN", "program": "dft", "energy_above_hull_meV_per_atom": 8, "magnetic_order": "none"}, "notes_on_the_results": {"notes": ["Electrons, whose edge lies at the zone-boundary point k = (0.5, −0.5, 0.5): 4.35 mₑ at 20° from [110], 12.4 at 19° from [1−10] and 66 at 2° from the normal to the ab plane, with a harmonic mean of 9.21. Their density-of-states mass, with all bands and valleys, is 5.72 mₑ. At the edge's own wavevector, the next band lies 0.22 eV higher. Among the states within 0.1 eV of the edge, that vertical distance falls to about 0.03 eV.", "The valence band comes within 0.02 eV of its top at the zone-boundary point k = (0.5, −0.5, 0.5) too.", "A check of the slopes at some points suggests that the interpolation makes the electrons about 11% too heavy."], "on_the_method": {"known_error": "We have no test on bands as narrow as its electrons' and holes', whose masses depend strongly on the functional, and whose real carriers often hop as small polarons."}}, "run_times": {"this_property": ["r²SCAN single point with band energies, 5 runs (48 atoms, 18 k-points): from 33 s (bands at 43 k-points) to 3.0 min (bands at 320 k-points) on 16 vCPUs (AMD EPYC), summing to 9.4 min.", "BoltzTraP2, band interpolation and Boltzmann transport (48 atoms, 23 bands, 404 irreducible k-points): 10 s on 4 vCPUs (AMD EPYC).", "Together these used 2.5 vCPU-hours."]}}